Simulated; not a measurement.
{"formula": "K3NaVCl6", "space_group": "R-3c", "property": "altermagnetism and spin splitting", "method": {"name": "r²SCAN+U+rVV10 (U = 1 eV on V)", "program": "dft", "known_error": "Its classing of a given order agreed with a second analysis for all 137 antiferromagnets in our tests, and r²SCAN overstated the largest splitting by 40% in the one metal that we set against photoemission (Yang et al., arXiv:2405.12575)."}, "notes": ["These values belong to the calculated collinear order, which may well not be the real one, and another order would have others.", "The splittings leave out spin–orbit coupling, and are between each band and the same band of the other spin at its k-point. A mean splitting is over a mesh of 251 k-points that is skewed to keep off the planes where symmetry allows no splitting. Bands are paired in order of energy, which understates a splitting where they cross.", "The remaining notes are on the crystal's structure and ground state.", "In our tests on five chlorides and bromides, the gap in r²SCAN with a U was up to 1.5 eV too narrow.", "r²SCAN+U+rVV10 can choose the wrong magnetic order, or give one to a crystal that really has none."], "caution": "Some of these results are doubtful; see the notes after them.", "values": {"is_altermagnet": true, "largest_spin_moment_within_a_sphere_μB": 2.5, "wave_type": "g", "mean_splitting_in_the_top_1_eV_of_filled_states_eV": 0.0, "mean_splitting_in_the_bottom_1_eV_of_empty_states_eV": 0.007, "largest_splitting_in_those_filled_states_eV": 0.003, "is_clearly_below_other_sorts_of_order": false, "best_other_order_less_best_altermagnet_meV_per_magnetic_atom": 0.2}, "structure": {"cell": {"a": 11.872, "c": 13.723}, "sites": [["K", "18e", 0.3786, 0, 0.25], ["Na", "6a", 0, 0, 0.25], ["V", "6b", 0, 0, 0], ["Cl", "36f", 0.028, 0.1819, 0.391]], "relaxed_in": "r²SCAN+U+rVV10 (U = 1 eV on V)", "starting_structure": "a guess, made by putting other elements into another crystal's structure, and relaxing or resizing it with learned potentials"}, "ground_state": {"method": "r²SCAN+U+rVV10", "program": "dft", "energy_above_hull_meV_per_atom": 0, "magnetic_order": "antiferromagnetic"}, "notes_on_the_results": {"notes": ["In the calculated order, spins are opposed in all of the V–V pairs at 6.86 Å and in all at 7.23 Å. The real crystal's pattern can be another.", "It is an altermagnet, of g-wave type. No translation or inversion takes one spin's atoms to the other's, but a twofold rotation does. So the two spins' bands are split, with a sign that changes across four surfaces through Γ. Of the orders that were searched, the best that isn't an altermagnet lies within 0.5 meV per V of it, which is too close to rank. That compares the best order of each sort on the structure and k-points of the search's rougher runs, and so leaves out what each gains by relaxing. An order that alternates from cell to cell is no altermagnet. For each of the 3 distinct ways to double the cell, the one that is most like this order was also run, with no atom moved from this order's own relaxed structure. The lowest of those, which alternates across the (101) planes, lies within 0.5 meV per V of it, which is too close to rank. The energy that is given for the best other order counts the lowest of the doubled cells too."]}, "run_times": {"this_property": ["r²SCAN+U+rVV10 single point with band energies (22 atoms, 108 k-points, bands at 125 k-points, spin-polarised): 43 s on 16 vCPUs (AMD EPYC).", "r²SCAN+U+rVV10 single point, 4 runs (spin-polarised): from 29 s (22 atoms, 4×4×4 k-mesh) to 49 s (44 atoms, 32 k-points) on 16 vCPUs (Intel Xeon), summing to 2.6 min.", "Together these used 53 vCPU-minutes."]}}